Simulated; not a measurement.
{"formula": "Zr5Zn2Bi", "space_group": "I4/mcm", "property": "Bader charges", "method": {"name": "r²SCAN, with Bader's analysis of the density", "program": "our DFT code", "known_error": "In our tests on over 100 crystals, our DFT code's and VASP's mean charges of an element differed by 0.01 e in the median, and by about 0.3 e at most, in perchlorates, where our DFT code's match a calculation with all the electrons."}, "notes": ["A Bader charge is not an oxidation state: in a salt it's usually smaller, and in an alloy it also counts how the atoms share the space.", "Our own script averages the atoms' charges, and gives any maximum of the density on a bond between two like atoms of a non-metal or metalloid to those atoms.", "Electrons between the atoms, as in an electride, count as an atom's unless the density has a maximum there.", "The values leave out spin–orbit coupling.", "The remaining notes are on the crystal's structure and ground state.", "r²SCAN can give a metal moments that are too large, or that the real one lacks, and can choose the wrong order."], "structure": {"cell": {"a": 7.292, "c": 12.924}, "sites": [["Zr", "4c", 0, 0, 0], ["Zr", "16l", 0.1616, 0.6616, 0.1447], ["Zn", "8h", 0.3701, 0.8701, 0], ["Bi", "4a", 0, 0, 0.25]], "relaxed_in": "r²SCAN", "starting_structure": "a calculated one from the Alexandria database"}, "values": {"mean_charges_e": {"Zr": 0.98, "Zn": -1.57, "Bi": -1.78}, "mean_basin_volumes_Å3": {"Zr": 19.0, "Zn": 22.1, "Bi": 32.8}}, "ground_state": {"method": "r²SCAN", "program": "our DFT code", "energy_above_hull_meV_per_atom": 53, "magnetic_order": "ferromagnetic"}, "run_times": {"this_property": ["Our DFT code, r²SCAN single point with Bader charges (16 atoms, 256 k-points, spin-polarised): 89 s on 16 vCPUs (Intel Xeon)."]}}